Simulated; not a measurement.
{"formula": "FeNi2Pd6", "space_group": "P-3", "property": "magnetic ground state among collinear orders", "method": {"name": "r²SCAN", "program": "dft", "known_error": "On metals of V to Ni other than oxides and halides in our tests, it told rightly whether a magnet has a net moment or is an antiferromagnet in 82 of 96, made strong magnets' net moments 14% too large on average, and gave moments to 13 of 22 that have no magnetic order. Its competing phases and elements may have used any of our builds. Put on one zero, their energies agreed within 0.13 meV per atom in nine of ten, but about one magnetic run in fifty ended in another state."}, "notes": ["The moments are spins alone, and a site's is that within a sphere whose radius is about 0.4 of its atom's shortest bond.", "Moments that are too large can reverse the polarisation's sign, as they do in iron.", "r²SCAN puts the magnetic metals Cr, Fe and Co too low in energy beside many of their compounds, so one that has been made can seem unstable, most of all where that element is among its competing phases.", "In our tests r²SCAN made most magnetic metals' net moments too large, a few by over half. A weak moment can be several times too large, and even a large one may not be real."], "caution": "Some of these results are doubtful; see the notes after them.", "values": {"magnetic_order": "ferromagnetic", "kind_of_order_is_decided_in_this_method": true, "net_moment_μB_per_formula_unit": 7.03, "magnetisation_T": 0.65, "site_moments_μB": {"Fe": 3.42, "Ni": 1.12, "Pd": 0.28}, "spin_polarisation_at_fermi_level_percent": -63, "list_of_orders": [{"order": "parallel spins", "energy_meV_per_magnetic_atom": 0}, {"order": "spins opposed in none of the Fe–Fe pairs at 2.73 Å and 1/3 at 7.29 Å", "energy_meV_per_magnetic_atom": 26}, {"order": "spins opposed in none of the Fe–Fe pairs at 2.73 Å and 2/3 at 7.29 Å", "energy_meV_per_magnetic_atom": 48}, {"order": "spins opposed in half of the Fe–Fe pairs at 2.73 Å and none at 7.29 Å", "energy_meV_per_magnetic_atom": 59}, {"order": "spins opposed in all of the Fe–Fe pairs at 2.73 Å and 2/3 at 7.29 Å", "energy_meV_per_magnetic_atom": 131}]}, "structure": {"cell": {"a": 7.287, "c": 2.73}, "sites": [["Fe", "1a", 0, 0, 0], ["Ni", "2d", "1/3", "2/3", 0.2199], ["Pd", "6g", 0.0418, 0.3565, 0.7414]], "relaxed_in": "r²SCAN", "starting_structure": "a calculated one from the Alexandria database"}, "ground_state": {"method": "r²SCAN", "program": "dft", "energy_above_hull_meV_per_atom": 69}, "notes_on_the_results": {"notes": ["By their coarse meshes of k-points, the list's energies can be several meV off.", "The polarisation is averaged over about 0.1 eV, and is negative since it favours the minority spin.", "The crystal lies 69 meV per atom above another structure of this formula, one from OQMD in space group Fmmm.", "This is the lowest state found from nine collinear starts. The list's distances and energies, per Fe or Ni atom, are from rougher runs with fewer k-points, on the structure relaxed from parallel spins. With the two compared states relaxed and with the full k-points, the best other state of short period (spins opposed in none of the pairs at 2.73 Å and 2/3 at 7.29 Å) lies 48 meV per Fe or Ni atom higher. An order that turns over less often, as with two layers up and two down, or unevenly, as with one spin in four, lies closer to parallel spins, at +26 meV per Fe or Ni atom in the rougher runs, but isn't counted as the best other state. At least one more order whose period is longer than the shortest in its direction lies closer too, and isn't counted either. The list leaves out further states, from +80 up."]}}